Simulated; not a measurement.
{"title": "H₂O₂ breaking the Ge–Si back bond of (*Ge)(*Si)(*SiH)GeH, on Si₀.₅Ge₀.₅(100)-(2×1), with one H on each dimer atom, at site 5", "sort": "cleavage of a back bond", "process": "chemical etching, by neutral molecules or atoms in a vacuum, with no ions, light or solvent", "equation": "(*Ge)(*Si)(*SiH)GeH + H₂O₂(g) → (*Ge)(*SiH)GeH(OH) + *Si(OH)", "notation": "A star marks an atom that is bound to the rest of the solid, a dot a dangling bond, and (g) one molecule or atom in the gas.", "surface": "Si₀.₅Ge₀.₅(100)-(2×1), with one H on each dimer atom.", "molecules": ["H₂O₂, hydrogen peroxide"], "series": [{"series": "A molecule breaks one of a surface atom's bonds (the proton's relay: none; the surface: Si₀.₅Ge₀.₅(100)-(2×1), with one H on each dimer atom; the site: 5; the bond: to *Si (a back bond); the atom's end groups: H; the atom's bonds to the solid: 3)", "what_changes": "the etchant", "here": "H₂O₂"}, {"series": "A molecule breaks one of a surface atom's bonds (the etchant: H₂O₂; the proton's relay: none; the surface: Si₀.₅Ge₀.₅(100)-(2×1), with one H on each dimer atom; the site: 5; the atom's end groups: H; the atom's bonds to the solid: 3; the kind of bond: one to the solid)", "what_changes": "the bond", "here": "to *Si (a back bond)"}, {"series": "A molecule breaks one of a surface atom's bonds (the etchant: H₂O₂; the proton's relay: none; the atom's end groups: H; the atom's bonds to the solid: 3; the kind of bond: one to the solid)", "what_changes": "the surface and its site, and where an atom has unlike bonds the one that breaks", "here": "Si₀.₅Ge₀.₅(100)-(2×1), with one H on each dimer atom; site 5; (*Ge)(*Si)(*SiH)GeH; bond to *Si (a back bond)"}], "method": {"slab": "The slab was cut from the bulk crystal, with 7 atomic layers and an H-capped back. The lowest 2 layers and their H are held. For this record DFT relaxed all but the 32 held atoms of the slab's 80 (Ge₂₈Si₂₈H₂₄), in a periodic cell of 11.07 by 11.07 Å at 90° (1.22 nm²) that is 25 Å high. The cell's sides and the held atoms' places were set beforehand, with our DFT code, another plane-wave PAW code.", "dft": "Plane-wave PAW DFT in VASP 6.6.1, with a cutoff of 500 eV, a 2×2 mesh of k-points shifted from Γ by 0.5 and 0.5 of a step, Gaussian smearing of 0.01 eV and a dipole correction. Each gas is one molecule in a box, at the same cutoff. The PAW datasets are VASP's Ge_GW, Ge_d, H_GW, O_GW_new and Si, whose projectors are applied in real space on slabs. Of an element's two, the one with the d shell as valence is for its atoms in the bonds that the search named, those that leave, those bound to N, O or F before the step, and a gas's. Structures were converged on r²SCAN+rVV10's own forces, to 0.03 eV/Å unless a doubt says otherwise, by our optimiser, in which a learned potential only chooses the next point. Each energy is then a single point from a fresh start, with its total moment held at a whole number. Where a closed shell on a slab had orbitals that polarise easily, or a narrow gap, a start with opposed moments was tried too, and a triplet if that won, if the gap was narrow or, in r²SCAN+rVV10, if one atom had filled and empty levels close together. A molecule with a small gap was tried at other total moments. Other methods began from r²SCAN+rVV10's moments, and on a slab kept an open shell's total. The lowest state is given, and that search can miss a lower one. The values in HSE06-D3(BJ), rev-vdW-DF2 and RPBE are such single points on r²SCAN+rVV10's structures, and not those methods' own minima or saddles. RPBE has no dispersion term, so can put a state that dispersion binds, as it does a large adsorbed molecule, far too high. Short launches in RPBE start each run, seed its spins, and print the charges of r²SCAN+rVV10's orbitals, which they then hold still. Their energies and forces, of which VASP can warn, aren't used. HSE06's exact exchange is on VASP's coarser grid (PRECFOCK = Fast), which by an estimate puts about 1% of such cases off by 0.02 to 0.05 eV, or over 10% of a small value.", "search": "Paths were searched with the potential PET-MAD (PET-MAD-S 1.6, learned from r²SCAN without spin), with D3(BJ) added. From 1 choice of reacting atoms it relaxed 80 poses with the bonds half made, tried to climb from 16 of them to saddles, and drove the bonds from 26 other starts, and found 0 paths. A path, or another reaction altogether, may exist. Beside those counts, a second search from 40 new starts, with another learned potential, offered DFT no further path. Paths that begin after some other reaction were refused. Products with no other broken bond were also sought from every side of the bond. A further try sought open lines along which to lead the etchant to the bond, but none looked promising in PET-MAD, so DFT followed none.", "zero_point_terms": "They are harmonic, from the vibrations of 14 atoms at and around the reacting bonds, with all the others held. DFT's are from central differences of 0.03 Å, which soften the turning of an X–H, so that a free H₂'s or HF's reads up to about 200i cm⁻¹. "}, "known_errors": ["Where 17 saddles from the same search were set against experiments, mostly for small molecules on silicon and metals, r²SCAN+rVV10's energy from the gas was off by 0.38 eV on average (70% of their mean size), and too low in 16. Against seven measured activation energies of eliminations from silanes, halodisilanes and germanes in the gas, r²SCAN+rVV10 with zero-point terms was off by 0.18 eV on average (8%), and missed our mark on the changes between like reactions (0.28 eV off, or about 100% of their mean size). On those molecules ωB97M-V (7%) and CCSD(T) (5%) met our marks. The highest step of one atom's removal didn't predict the measured activation energies of eight whole etches of Si and SiO₂, and missed our mark. Three of those, all by halogens or their atoms, had a stage for which no path to a stable product was found, and the other five were off by 0.8 eV on average (about 80%). These checks, and any counts of repeated searches, are from calculations in our DFT code, another code. The quickest 26 of 28 steps that were searched afresh in both codes had the same sort of outcome, though in one a search found only a part of the path. Their r²SCAN+rVV10 barriers and other energies differed by a mean 0.018 eV (under 2%), and by at most 0.05 eV but for two reaction energies (0.13 and 0.28 eV), whose searches probably found different products. The other 2 weren't compared.", "In a random 44 steps with a whole barrier, a harder search from another seed moved that by a mean 0.04 eV (3%), and lowered no highest saddle by over 0.05 eV, but in two it found only a barrier 0.3 or 0.5 eV (5 or 48%) higher. Of eight with a partial or stray path, it lowered one by 1.05 eV (75% of those barriers' mean). Of 11 with no barrier, it gave a saddle in one. ", "Energies are electronic ones, extrapolated to no smearing, with no zero-point, thermal or entropy terms and no spin–orbit coupling. They hold for this slab and coverage, and the slab's size wasn't varied for this case."], "doubts": ["In this step both of the molecule's halves form new bonds. A step in which one atom is taken and the rest escapes as a radical wasn't searched, and may be easier.", "The alloy is one random arrangement, with each layer half Ge and every dimer Si–Ge, whereas Ge gathers at a real face."], "reacting_bonds": {"mechanism_searched": "The reacting Ge atom gains OH, and the Si atom from which it parts gains OH.", "where_the_product's_search_began": "directly", "bonds_to_form": ["Ge54–O81", "Si43–O82"], "bonds_to_break": ["O81–O82", "Ge54–Si43"]}, "outcome": "No path for this step was found, so the barrier is unknown. The search ended thus: “The search with the potential found no path.” The product is the lowest that a separate search with the potential found, relaxed by DFT.", "values": [{"quantity": "barrier", "definition": "No path was found.", "eV": null}, {"quantity": "reaction energy", "definition": "The energy of the surface after the step less that of the reactants apart. It's negative where the step releases energy.", "eV": {"r²SCAN+rVV10": -3.58, "HSE06-D3(BJ)": -3.37, "rev-vdW-DF2": -3.4, "RPBE": -2.75}, "agreement": "The slab's 3 methods with dispersion agree on the sign, and span 0.21 eV, or 6% of r²SCAN+rVV10's value. RPBE, without dispersion, has the same sign as r²SCAN+rVV10.", "zero_point_term_to_add_eV": {"r²SCAN+rVV10": 0.05}}], "states": {"about": "All of these are r²SCAN+rVV10's, unless a key names another method. An atom's number is its place in the cell, and a bonded neighbour is any atom within about 1.3 times the sum of the covalent radii, which at a saddle can be a mere contact. Energies count from the surface before the step, with any arriving gas far away. Stiff vibrations are the harmonic ones above 1300 cm⁻¹, of the atoms around the reacting bonds alone. A slab's gap and edges are those of the whole thin slab at its k-points, surface states and underside included, so they aren't the material's own. Those points omit Γ, so they can overstate even the slab's gap, and serve only to compare states. Where a molecule has no bound empty level, its LUMO is a state of its box. The dipole is the whole cell's, and is positive where its positive end is on top. Bader's charges are left out where their basins were doubtful, and on a slab with covalent bonds between like atoms, where their signs can mislead. Hirshfeld's are on another scale, and are usually several times smaller. ", "in_order": [{"state": "the surface before the step", "is": "a minimum", "lengths_Å": {"Ge54–Si43": 2.4}, "stiff_vibrations_per_cm": [2058, 2154, 2158], "bonded_neighbours_Å": {"Si43": "Si51 2.34, Si35 2.36, Si34 2.39, Ge54 2.40", "Ge54": "H78 1.54, Si43 2.40, Si55 2.46, Ge46 2.44"}, "hirshfeld_charges_e": {"Si43": 0.0, "Ge54": 0.06}, "gap_eV": {"r²SCAN+rVV10": 1.68, "HSE06-D3(BJ)": 2.07}, "band_edges_from_the_vacuum_eV": {"r²SCAN+rVV10": {"highest_filled": -5.06, "lowest_empty": -3.38}, "HSE06-D3(BJ)": {"highest_filled": -5.26, "lowest_empty": -3.19}}, "dipole_e_Å": 0.01}, {"state": "the arriving gas", "is": "a molecule of H₂O₂", "lengths_Å": {"O81–O82": 1.45}, "stiff_vibrations_per_cm": [1326, 1430, 3721, 3733], "bonded_neighbours_Å": {"O81": "H83 0.97, O82 1.45", "O82": "H84 0.97, O81 1.45"}, "hirshfeld_charges_e": {"O81": -0.16, "O82": -0.16}, "homo_lumo_gap_eV": {"r²SCAN+rVV10": 5.91, "HSE06-D3(BJ)": 7.35}}, {"state": "the surface after the step", "is": "a minimum", "energy_eV": -3.58, "lengths_Å": {"Ge54–O81": 1.84, "Si43–O82": 1.65, "O81–O82": 2.55, "Ge54–Si43": 3.9}, "stiff_vibrations_per_cm": [2012, 2146, 2159, 3179, 3805], "bonded_neighbours_Å": {"Si43": "O82 1.65, Si34 2.34, Si51 2.35, Si35 2.42", "Ge54": "H78 1.55, O81 1.84, Si55 2.41, Ge46 2.52", "O81": "H83 0.96, Ge54 1.84", "O82": "H84 0.99, Si43 1.65"}, "hirshfeld_charges_e": {"Si43": 0.15, "Ge54": 0.23, "O81": -0.27, "O82": -0.29}, "gap_eV": {"r²SCAN+rVV10": 1.71, "HSE06-D3(BJ)": 2.11}, "band_edges_from_the_vacuum_eV": {"r²SCAN+rVV10": {"highest_filled": -4.85, "lowest_empty": -3.13}, "HSE06-D3(BJ)": {"highest_filled": -5.06, "lowest_empty": -2.95}}, "dipole_e_Å": 0.18}]}, "structures": {"about": "Positions in Å of the reacting groups and the atoms that hold them, with the vacuum along +z. The minima and saddles are r²SCAN+rVV10's. The slab is periodic in its plane, so two bonded atoms may be printed a cell apart.", "the surface before the step": "Si34 5.54 8.31 12.65; Si35 2.77 11.06 12.37; Si43 4.08 9.78 13.85; Ge46 1.29 6.99 13.94; Si51 4.99 11.52 15.12; Ge54 2.27 8.88 15.13; Si55 0.51 10.59 15.08; H78 2.67 8.54 16.58", "the surface after the step": "Si34 5.66 8.33 12.50; Si35 2.76 10.93 12.48; Si43 4.32 9.69 13.84; Ge46 1.19 7.06 14.11; Si51 5.03 11.52 15.13; Ge54 1.17 8.78 15.95; Si55 0.16 10.82 15.16; H78 0.21 8.21 17.03; O81 2.68 9.10 16.96; O82 3.88 8.43 14.82; H83 2.65 8.59 17.78; H84 3.64 8.64 15.76"}, "run_times": ["search for the step's paths with the learned potential PET-MAD and D3(BJ), 2 runs (84 atoms): 1,109 to 4,649 s each on 16 vCPUs (AMD EPYC).", "starts for a second search with the learned potential PET-MAD and D3(BJ), 2 runs (84 atoms): 165 to 276 s each on 8 vCPUs (AMD EPYC, Intel Xeon).", "searches for saddles and their ends with a learned potential, and not DFT, 2 runs (84 atoms): 98 to 221 s each on one shared H100.", "search for the lowest product with the learned potential PET-MAD and D3(BJ) (84 atoms): 229 s on 16 vCPUs (AMD EPYC).", "single points of a molecule or a capped cluster in HSE06-D3(BJ), ωB97M-V, r²SCAN+rVV10, in a triple-zeta basis, in PySCF, 4 runs (25 to 29 atoms): 262 to 458 s each on 16 vCPUs (AMD EPYC).", "single points of a molecule or a capped cluster in HSE06-D3(BJ), ωB97M-V, r²SCAN+rVV10, in a triple-zeta basis, in PySCF (4 atoms): 19 s on 8 vCPUs (Intel Xeon).", "search for open lines to the bond with the learned potential PET-MAD and D3(BJ) (84 atoms): 485 s on 16 vCPUs (AMD EPYC).", "search for an intact product with the learned potential PET-MAD and D3(BJ) (84 atoms): 283 s on 16 vCPUs (Intel Xeon)."]}